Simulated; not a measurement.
{"formula": "C13H12Br2N4OPb", "space_group": "P-1", "property": "band gap under pressure", "method": {"name": "r²SCAN+rVV10, from cells of slightly less and more volume with the shape and atoms relaxed, at 0 K", "program": "dft", "known_error": "In our tests of r²SCAN on nine mostly stiff crystals without moments, the gap's dE/d ln V was on average 1.0 eV from the measured one and its dE/dP 7 meV per GPa, though a soft crystal's error per GPa can be many times that."}, "notes": ["Its molecules, chains or layers are only weakly bound to one another, so the modulus, and any slope per GPa, is rough.", "The slopes leave out spin–orbit coupling, which can change them.", "The remaining notes are on the crystal's structure and ground state.", "The gap in r²SCAN+rVV10 is typically 20 to 30% too narrow, by our tests."], "caution": "Some of these results are doubtful; see the notes after them.", "values": {"gap_slope_with_pressure_meV_per_GPa": -90.3, "gap_slope_with_log_volume_eV": 1.33, "least_direct_gap_slope_with_log_volume_eV": 0.83, "hydrostatic_bulk_modulus_GPa": 14.8}, "structure": {"cell": {"a": 8.211, "b": 8.58, "c": 10.857, "alpha": 101.19, "beta": 92, "gamma": 95.13}, "sites": [["Pb", "2i", 0.1199, 0.1652, 0.1659], ["C", "2i", 0.0111, 0.7827, 0.4332], ["C", "2i", 0.0656, 0.8576, 0.3368], ["C", "2i", 0.122, 0.6959, 0.4984], ["C", "2i", 0.1241, 0.5343, 0.7696], ["C", "2i", 0.1509, 0.2031, 0.5341], ["C", "2i", 0.1762, 0.3791, 0.9306], ["C", "2i", 0.1838, 0.0482, 0.6922], ["C", "2i", 0.2401, 0.4517, 0.8361], ["C", "2i", 0.2492, 0.1183, 0.5975], ["C", "2i", 0.2724, 0.643, 0.4354], ["C", "2i", 0.4024, 0.4324, 0.8071], ["C", "2i", 0.4172, 0.2726, 0.9639], ["C", "2i", 0.4917, 0.3415, 0.8719], ["O", "2i", 0.0204, 0.4631, 0.2025], ["N", "2i", 0.0287, 0.0596, 0.7235], ["N", "2i", 0.0779, 0.6711, 0.6067], ["N", "2i", 0.182, 0.5967, 0.672], ["N", "2i", 0.2625, 0.2927, 0.9932], ["H", "2i", 0.05, 0.3889, 0.9543], ["H", "2i", 0.1909, 0.8544, 0.308], ["H", "2i", 0.1997, 0.2589, 0.4601], ["H", "2i", 0.2433, 0.6034, 0.3349], ["H", "2i", 0.257, 0.9813, 0.7446], ["H", "2i", 0.3054, 0.6214, 0.6657], ["H", "2i", 0.3181, 0.5442, 0.4715], ["H", "2i", 0.371, 0.7405, 0.4505], ["H", "2i", 0.3749, 0.1053, 0.5734], ["H", "2i", 0.382, 0.6767, 0.1469], ["H", "2i", 0.4601, 0.4872, 0.7355], ["H", "2i", 0.4828, 0.1998, 0.0161], ["Br", "2i", 0.195, 0.8747, 0.9956], ["Br", "2i", 0.4505, 0.1865, 0.2972]], "relaxed_in": "r²SCAN+rVV10", "starting_structure": "a measured one from the Crystallography Open Database"}, "ground_state": {"method": "r²SCAN+rVV10", "program": "dft", "energy_above_hull_meV_per_atom": 219, "band_gap_eV": 2.29, "band_gap_with_spin_orbit_eV": 2.26, "magnetic_order": "none"}, "notes_on_the_results": {"notes": ["With 2% less and more volume (steps of 0.02 in ln V), and the shape and atoms relaxed, the pressure changes by +0.32 and −0.27 GPa, which is a bulk modulus of 14.8 GPa. Each 1% of volume changes a by 0.31%, b by 0.40% and c by 0.21%, and the angles too.", "The r²SCAN+rVV10 gap changes by −31 meV when squeezed and by +23 meV when stretched, so dE/d ln V is 1.33 eV and dE/dP is −90.3 meV per GPa.", "The least direct gap changes by −19 meV when squeezed and by +14 meV when stretched, so its dE/d ln V is 0.83 eV and its dE/dP is −56.4 meV per GPa.", "A slope of under 1 eV in the volume is within the method's error, so even its sign is unsure."]}, "run_times": {"this_property": ["r²SCAN+rVV10 relaxation in a fixed cell, 11 runs (66 atoms, 60 k-points): from 35 s (1 step) to 2.6 min (10 steps) on 16 vCPUs (AMD EPYC), summing to 20 min.", "r²SCAN+rVV10 single point with band energies, 3 runs (66 atoms, 18 k-points, bands at 55 k-points): 34 to 35 s each on 16 vCPUs (AMD EPYC), summing to 1.7 min.", "Together these used 5.8 vCPU-hours."]}}